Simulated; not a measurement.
{"formula": "La4YMg2", "space_group": "R-3m", "property": "orbital make-up of the electronic states", "method": {"name": "r²SCAN, with Löwdin's projections of the states", "program": "our DFT code", "known_error": "In our tests on 61 crystals, our DFT code and VASP agreed within 0.05 eV on a centre and 1 point on a share nine times in ten, but another choice of orbitals often changes a share by 10 to 60% of itself, and typically moves a centre by 0.1 eV, or by 0.3 for an early metal's d and 0.7 for a metal's p."}, "notes": ["Our DFT code projects the states on free atoms' orbitals, made orthogonal by Löwdin's method, and our own script averages over energy, so counts and shares are approximate.", "A shell's centre is the mean energy of the middle 80% of its filled states, over all its element's atoms, and its marks are the means around their 10% and 90% points. Its count includes its share of the bonds, so a formally empty shell has one too.", "Energies are from the Fermi level, and states are counted down to −12 eV, or −17 for La 5d and Y 4d. A shell may have gaps between its marks, so its centre is a mean and needn't be a level. Weight in a distant band can pull a mark far out, and the centre too.", "Densities of states are of both spins, and are converged to about 5%, except beside narrow peaks and in dips. Those at the Fermi level are averaged over about 0.1 eV, so beside a steep edge they take in its tail.", "The rest of the states lies in shells that aren't named, such as most elements' outer s, or in no orbital, as between the atoms. Most metals' empty p shells aren't projected on, so their neighbours' counts and shares take in part of that weight.", "The d shells of La and Y are wide enough to take in part of the neighbours' states, so their weight in the filled states and at the Fermi level can be too high.", "The f shell of La is empty in the free atom, so its count is mixed in from other states, and its weight in the filled states and at the Fermi level depends much on the projection."], "structure": {"cell": {"a": 5.637, "c": 25.542}, "sites": [["La", "6c", 0, 0, 0.1554], ["La", "6c", 0, 0, 0.4224], ["Y", "3a", 0, 0, 0], ["Mg", "6c", 0, 0, 0.2894]], "relaxed_in": "r²SCAN", "starting_structure": "a calculated one from the Alexandria database"}, "values": {"filled_shells": {"La 5d": {"electrons_per_atom": 2.5, "centre_eV": -0.93, "lower_mark_eV": -2.2, "upper_mark_eV": -0.2}, "La 4f": {"electrons_per_atom": 0.1, "centre_eV": -0.56, "lower_mark_eV": -1.5, "upper_mark_eV": -0.1}, "Y 4d": {"electrons_per_atom": 2.0, "centre_eV": -0.91, "lower_mark_eV": -2.5, "upper_mark_eV": -0.1}}, "states_at_the_fermi_level_per_eV_per_atom": 1.11, "mean_states_per_eV_per_atom_in_ranges_from_the_fermi_level": {"−1.5 to 0 eV": 1.22, "−0.3 to 0 eV": 1.3, "0 to 0.3 eV": 1.11, "0 to 1.5 eV": 1.46}, "shares_at_the_fermi_level_percent": {"La 5d": 62, "Y 4d": 16, "La 4f": 6, "the rest": 17}, "states_at_the_fermi_level_per_eV_per_atom_of_its_element": {"La 5d": 1.2, "La 4f": 0.11, "Y 4d": 1.23}}, "ground_state": {"method": "r²SCAN", "program": "our DFT code", "energy_above_hull_meV_per_atom": 61, "magnetic_order": "none"}, "notes_on_the_results": {"notes": ["Within 1.5 eV of the Fermi level the density of states, per eV and atom and averaged over about 0.1 eV, is highest (2.14) at +1.30 eV. Within 1.5 eV of the Fermi level it is lowest (0.88) at the lower end of that range."]}, "run_times": {"this_property": ["Our DFT code, r²SCAN single point with density of states (7 atoms, 8×8×8 k-mesh, 14×14×14 k-mesh for the density of states): 25 s on 16 vCPUs (AMD EPYC)."]}}